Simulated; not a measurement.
{"formula": "Cr2Co21B6", "space_group": "Fm-3m", "property": "orbital make-up of the electronic states", "method": {"name": "r²SCAN, with Löwdin's projections of the states", "program": "our DFT code", "known_error": "In our tests on 61 crystals, our DFT code and VASP agreed within 0.05 eV on a centre and 1 point on a share nine times in ten, but another choice of orbitals often changes a share by 10 to 60% of itself, and typically moves a centre by 0.1 eV, or by 0.3 for an early metal's d and 0.7 for a metal's p."}, "notes": ["Our DFT code projects the states on free atoms' orbitals, made orthogonal by Löwdin's method, and our own script averages over energy, so counts and shares are approximate.", "A shell's centre is the mean energy of the middle 80% of its filled states, over all its element's atoms, and its marks are the means around their 10% and 90% points. Its count includes its share of the bonds, so a formally empty shell has one too.", "Energies are from the Fermi level, and states are counted down to −12 eV, or −17 for Cr 3d and B 2p. A shell may have gaps between its marks, so its centre is a mean and needn't be a level. Weight in a distant band can pull a mark far out, and the centre too.", "Densities of states are of both spins, and are converged to about 5%, except beside narrow peaks and in dips. Those at the Fermi level are averaged over about 0.1 eV, so beside a steep edge they take in its tail.", "The rest of the states lies in shells that aren't named, such as most elements' outer s, or in no orbital, as between the atoms. Most metals' empty p shells aren't projected on, so their neighbours' counts and shares take in part of that weight.", "The remaining notes are on the crystal's structure and ground state.", "r²SCAN puts the magnetic metals Cr, Fe and Co too low in energy beside many of their compounds, so one that has been made can seem unstable, most of all where that element is among its competing phases.", "r²SCAN can give a metal moments that are too large, or that the real one lacks, and can choose the wrong order."], "structure": {"cell": {"a": 10.391}, "sites": [["Cr", "8c", 0.25, 0.25, 0.25], ["Co", "4a", 0, 0, 0], ["Co", "32f", 0.3811, 0.3811, 0.3811], ["Co", "48h", 0, 0.1705, 0.1705], ["B", "24e", 0.2758, 0, 0]], "relaxed_in": "r²SCAN", "starting_structure": "a calculated one from the Materials Project"}, "values": {"filled_shells": {"Cr 3d": {"electrons_per_atom": 5.0, "centre_eV": -2.79, "lower_mark_eV": -4.6, "upper_mark_eV": -0.6}, "Co 3d": {"electrons_per_atom": 7.8, "centre_eV": -2.71, "lower_mark_eV": -5.0, "upper_mark_eV": -0.7}, "B 2p": {"electrons_per_atom": 2.9, "centre_eV": -4.79, "lower_mark_eV": -6.9, "upper_mark_eV": -1.9}}, "states_at_the_fermi_level_per_eV_per_atom": 0.93, "mean_states_per_eV_per_atom_in_ranges_from_the_fermi_level": {"−1.5 to 0 eV": 0.97, "−0.3 to 0 eV": 0.86, "0 to 0.3 eV": 1.0, "0 to 1.5 eV": 0.87}, "shares_at_the_fermi_level_percent": {"Co 3d": 80, "Cr 3d": 7, "B 2p": 4, "the rest": 8}, "states_at_the_fermi_level_per_eV_per_atom_of_its_element": {"Cr 3d": 1.0, "Co 3d": 1.03, "B 2p": 0.19}}, "ground_state": {"method": "r²SCAN", "program": "our DFT code", "energy_above_hull_meV_per_atom": 60, "magnetic_order": "ferrimagnetic"}, "notes_on_the_results": {"notes": ["Within 1.5 eV of the Fermi level the density of states, per eV and atom and averaged over about 0.1 eV, is highest (1.22) at −0.35 eV. Within 1.5 eV of the Fermi level it is lowest (0.57) at the upper end of that range."]}, "run_times": {"this_property": ["Our DFT code, r²SCAN single point with density of states (29 atoms, 6×6×6 k-mesh, 11×11×11 k-mesh for the density of states, spin-polarised): 1.7 min on 16 vCPUs (AMD EPYC)."]}}